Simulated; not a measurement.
{"formula": "La2Pt4Ga3Si", "space_group": "P-4m2", "property": "plasma frequency and Fermi velocity", "method": {"name": "r²SCAN", "program": "The DFT code and BoltzTraP2 26.3.1", "known_error": "In our tests on 28 metals, its plasma frequencies missed the measured ones by 13% in the median and were mostly too high, most of all in the magnets Fe and FeSn, at 1.7 and 2.6 times the measured."}, "notes": ["BoltzTraP2 interpolated the bands from 276 irreducible k-points. The sums over the Fermi surface are at 300 K, without spin–orbit coupling. The plasma frequency is Drude's, unscreened. All electrons are taken to have one mean free path λ, which isn't calculated. Correlations that make electrons heavier are left out."], "values": {"plasma_frequency_eV": 4.1, "rms_fermi_velocity_1e5_m_per_s": 4.9, "resistivity_times_mean_free_path_1e-16_ohm_m2": 14.7, "lowest_plasma_frequency_eV": 2.32, "highest_plasma_frequency_eV": 4.75, "resistivity_times_mean_free_path_along_best_axis_1e-16_ohm_m2": 11.0, "resistivity_times_mean_free_path_along_worst_axis_1e-16_ohm_m2": 45.2}, "structure": {"cell": {"a": 4.348, "c": 10.167}, "sites": [["La", "2g", 0, 0.5, 0.2566], ["Pt", "1a", 0, 0, 0], ["Pt", "1b", 0.5, 0.5, 0], ["Pt", "2g", 0, 0.5, 0.6214], ["Ga", "1c", 0.5, 0.5, 0.5], ["Ga", "2g", 0, 0.5, 0.87], ["Si", "1d", 0, 0, 0.5]], "relaxed_in": "r²SCAN", "starting_structure": "a calculated one from the Alexandria database"}, "ground_state": {"method": "r²SCAN", "program": "dft", "energy_above_hull_meV_per_atom": 18, "magnetic_order": "none"}, "notes_on_the_results": {"notes": ["The plasma frequency is 4.75 eV in the ab plane and 2.32 along c, with a root mean square of 4.10. On their own k-mesh, these sums have 0.51 states per eV and atom at the Fermi level.", "The resistivity times λ is 11.0 × 10⁻¹⁶ Ω m² in the ab plane and 45.2 along c, with a harmonic mean of 14.7."]}, "run_times": {"this_property": ["r²SCAN single point with band energies (10 atoms, 256 k-points, bands at 50 k-points): 31 s on 4 vCPUs (AMD EPYC).", "r²SCAN single point with band energies, 4 runs (10 atoms, 256 k-points): from 15 s (bands at 126 k-points) to 33 s (bands at 320 k-points) on 16 vCPUs (AMD EPYC), summing to 1.7 min.", "BoltzTraP2, band interpolation and Boltzmann transport, 3 runs (10 atoms, 8 bands): from 3 s (50 irreducible k-points) to 4 s (126 irreducible k-points) on 4 vCPUs (AMD EPYC), summing to 10 s.", "Together these used 30 vCPU-minutes."]}}